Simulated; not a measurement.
{"formula": "Rb3Mg2PuCl9", "space_group": "P-3m1", "property": "magnetic ground state among collinear orders", "method": {"name": "r²SCAN+rVV10", "program": "dft", "known_error": "On compounds of Ce, Yb and the actinides in our tests, it told rightly whether a magnet has a net moment or is an antiferromagnet in 29 of 41, and gave moments to 30 of 43 that have no magnetic order."}, "notes": ["The moments are spins alone, and a site's is that within a sphere whose radius is about 0.4 of its atom's shortest bond.", "The values with spin–orbit coupling rest on a further run, with no atom moved and the spins started along c. All the others leave it out. A small change in an actinide's spin doesn't show that the coupling matters little.", "A partly filled 5f shell has several states in r²SCAN, and a calculation can end in one that is up to 0.1 eV per atom above the lowest, with another gap and another ranking of the magnetic orders. In our tests, r²SCAN put plutonium's dihalides, Pu₂Cl₅ and Pu₂Br₅ 50 to 150 meV per atom below mixtures of the metal and the trihalide. That is doubtful, since a study of the phase diagram of Pu and PuCl₃ found no lower chloride (Los Alamos report LADC-5728).", "The moments on plutonium are the spins alone, without the orbital moment, which opposes the spin and is usually as large or larger. The real moments on plutonium, and their order, may be quite different, or they may vanish. With five 5f electrons plutonium's real moment is about 1 μB at most, and with six it is zero, so a larger spin here doesn't mean a larger real moment.", "r²SCAN puts the filled 5f levels of plutonium too high and the empty ones too low, so the real gap may be much wider than r²SCAN's, as it was by 1.5 to 2 eV in our tests of three dioxides.", "With spin–orbit coupling a gap in r²SCAN+rVV10 is usually too narrow, so it needn't be nearer the real one than the gap without."], "caution": "Some of these results are doubtful; see the notes after them.", "values": {"magnetic_order": "ferromagnetic", "kind_of_order_is_decided_in_this_method": false, "net_moment_μB_per_formula_unit": 6.0, "magnetisation_T": 0.17, "site_moments_μB": {"Pu": 5.39}, "with_spin_orbit": {"sizes_of_spin_moments_μB": {"Pu": 5.22}, "net_spin_moment_μB_per_formula_unit": 5.87}, "without_it_on_the_same_k_points": {"sizes_of_spin_moments_μB": {"Pu": 5.39}, "net_spin_moment_μB_per_formula_unit": 6.0}, "list_of_orders_from_another_structure_or_filling": [{"order": "parallel spins", "energy_meV_per_magnetic_atom": 0}, {"order": "spins opposed in none of the Pu–Pu pairs at 7.26 Å and all at 9.05 Å", "energy_meV_per_magnetic_atom": 0.0}, {"order": "spins opposed in 2/3 of the Pu–Pu pairs at 7.26 Å and all at 9.05 Å", "energy_meV_per_magnetic_atom": 2.6}, {"order": "spins opposed in 2/3 of the Pu–Pu pairs at 7.26 Å and none at 9.05 Å", "energy_meV_per_magnetic_atom": 3.2}]}, "structure": {"cell": {"a": 7.263, "c": 9.049}, "sites": [["Rb", "1a", 0, 0, 0], ["Rb", "2d", "1/3", "2/3", 0.3202], ["Mg", "2d", "1/3", "2/3", 0.8471], ["Pu", "1b", 0, 0, 0.5], ["Cl", "3e", 0.5, 0, 0], ["Cl", "6i", 0.1755, 0.8245, 0.6858]], "relaxed_in": "r²SCAN+rVV10", "starting_structure": "a calculated one from the Alexandria database"}, "ground_state": {"method": "r²SCAN+rVV10", "program": "dft", "energy_above_hull_meV_per_atom": 46}, "notes_on_the_results": {"notes": ["By their coarse meshes of k-points, the list's energies can be several meV off.", "The runs in the list of orders had another structure, spin state or filling of the orbitals than the ground state, so their energies don't measure the coupling of its spins.", "The magnetic order is undecided, since the lowest states are too close to rank with confidence. One of them has opposed spins and no net moment, and the values are for another.", "This is the lowest state found from ten collinear starts. The list's distances and energies, per Pu, are from rougher runs with fewer k-points, on one structure close to the final one. With the two compared states relaxed and with the full k-points, the best other state lies 0.2 meV per Pu higher. The gap depends on the order: in r²SCAN+rVV10 and on the same k-points, another state, with opposed spins and no net moment, has a gap that is 0.08 eV wider.", "Parallel spins gain 146 meV per Pu on leaving the crystal's symmetry, under which the electrons share a degenerate level's orbitals equally. That comes from filling some of those orbitals rather than others, together with the distortion, and mostly from the filling if the atoms hardly move.", "Spin–orbit coupling, which the search of orders leaves out, splits an f shell's levels by itself, so the real crystal may gain nothing by distorting.", "A distortion to a lower symmetry shifts atoms by up to 0.01 Å, which is averaged out in the structure that is given."]}}